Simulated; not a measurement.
{"formula": "Y4Sb3", "space_group": "I-43d", "property": "Raman spectrum", "method": {"name": "harmonic modes at Γ, from force constants by displacements in r²SCAN+rVV10", "program": "The DFT code, with our own scripts for the modes and their symmetries", "known_error": "In our tests on 8 metals, half of 23 measured Raman lines were met within 2.1%, but three were 13 to 15% off."}, "notes": ["Only a few kinds of bond are examined in naming a mode's motion, so it may also stretch others.", "The lines' areas aren't calculated.", "Scattering by magnons is left out.", "The k-points can move a metal's low modes far: in our tests a denser mesh raised one by half in one metal, and made a large imaginary one real in another.", "The values leave out spin–orbit coupling."], "caution": "Some of these results are doubtful; see the notes after them.", "values": {"lines_allowed_by_symmetry": 9, "strongest_line_cm-1": null, "strongest_line_percent_of_area": null, "strongest_line_efficiency_1e-9_per_cm_per_sr": null, "total_efficiency_1e-9_per_cm_per_sr": null, "lines": [{"frequency_cm-1": 83, "symmetry": "T2", "kinetic_energy_and_motion": "Y 56%, Sb 44%"}, {"frequency_cm-1": 90, "symmetry": "E", "kinetic_energy_and_motion": "Sb 93%"}, {"frequency_cm-1": 106, "symmetry": "T2", "kinetic_energy_and_motion": "Sb 88%"}, {"frequency_cm-1": 118, "symmetry": "A1", "kinetic_energy_and_motion": "Y 100%"}, {"frequency_cm-1": 125, "symmetry": "T2", "kinetic_energy_and_motion": "Y 85%, Sb 15%"}, {"frequency_cm-1": 137, "symmetry": "E", "kinetic_energy_and_motion": "Y 98%"}, {"frequency_cm-1": 147, "symmetry": "E", "kinetic_energy_and_motion": "Y 95%"}, {"frequency_cm-1": 162, "symmetry": "T2", "kinetic_energy_and_motion": "Sb 52%, Y 48%; stretches Y–Sb"}, {"frequency_cm-1": 165, "symmetry": "T2", "kinetic_energy_and_motion": "Sb 51%, Y 49%; stretches Y–Sb"}], "optical_modes_by_where_symmetry_allows_them": {"Raman": "A1 + 3E", "Raman and infrared": "5T2", "neither Raman nor infrared": "2A2 + 5T1"}}, "structure": {"cell": {"a": 9.19}, "sites": [["Y", "16c", 0.0724, 0.0724, 0.0724], ["Sb", "12a", 0.375, 0, 0.25]], "relaxed_in": "r²SCAN+rVV10", "starting_structure": "a calculated one from the Materials Project"}, "ground_state": {"method": "r²SCAN+rVV10", "program": "dft", "energy_above_hull_meV_per_atom": 34, "magnetic_order": "ferromagnetic"}, "notes_on_the_results": {"notes": ["In r²SCAN+rVV10 the crystal has no gap, so any laser would be in resonance.", "A separate calculation of its harmonic spectrum, by frozen waves, found no imaginary mode at its own wavevectors.", "The remaining notes are on the crystal's structure and ground state.", "DFT often gives a metal weak moments that the real one lacks, so this one's may not be real."]}, "run_times": {"this_property": ["r²SCAN+rVV10 finite-difference Γ-point phonons with their ground state (14 atoms, 7×7×7 k-mesh, spin-polarised): 15 min on 16 vCPUs (AMD EPYC)."]}}